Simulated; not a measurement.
{"formula": "MgCrIn5", "space_group": "P4/mmm", "property": "magnetic moments under pressure", "method": {"name": "r²SCAN, from cells of slightly less and more volume with the shape and atoms relaxed, at 0 K", "program": "dft", "known_error": "In our tests of r²SCAN on three strongly magnetic metals, the net moment's fall with pressure was within 12% of the measured one in two of them, but three times too small in YFe₂, and in 29 crystals whose d ln m/d ln V was 1 or more, another meta-GGA found no magnetic order in half, and typically differed by a factor of two in the rest."}, "notes": ["The remaining notes are on the crystal's structure and ground state.", "r²SCAN puts the magnetic metals Cr, Fe and Co too low in energy beside many of their compounds, so one that has been made can seem unstable, most of all where that element is among its competing phases.", "r²SCAN can give a metal moments that are too large, or that the real one lacks, and can choose the wrong order."], "caution": "Some of these results are doubtful; see the notes after them.", "values": {"log_moment_slope_with_log_volume": null, "hydrostatic_bulk_modulus_GPa": null}, "structure": {"cell": {"a": 4.822, "c": 7.162}, "sites": [["Mg", "1a", 0, 0, 0], ["Cr", "1b", 0, 0, 0.5], ["In", "1c", 0.5, 0.5, 0], ["In", "4i", 0, 0.5, 0.2831]], "relaxed_in": "r²SCAN", "starting_structure": "a guess, made by putting other elements into a known structure and scaling its cell"}, "ground_state": {"method": "r²SCAN", "program": "dft", "energy_above_hull_meV_per_atom": 65, "magnetic_order": "ferromagnetic"}, "notes_on_the_results": {"notes": ["Under pressure the cell has a strain that costs next to nothing, so no slope is given.", "Its elastic constants didn't settle whether the structure is mechanically stable, and these results are for it with its symmetry kept."]}, "run_times": {"this_property": ["r²SCAN relaxation in a fixed cell, 3 runs (7 atoms, 500 k-points, spin-polarised): from 13 s (3 steps) to 35 s (2 steps) on 16 vCPUs, summing to 65 s."]}}